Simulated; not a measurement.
{"formula": "Y4ScAg5", "space_group": "P4/mmm", "property": "optical response and colour of a metal", "method": {"name": "r²SCAN", "program": "dft", "known_error": "In our tests on 21 metals, its reflectance near 633 nm missed the measured one by 4 percentage points in the median, but by 19 to 28 in copper, TiN and AuAl₂, and in an earlier test by 38 in VN."}, "notes": ["The spectrum is that of independent particles, without local fields or spin–orbit coupling. The free electrons' damping isn't calculated, but taken as 0.1 eV. The transitions between bands are smeared by 0.1 eV, and their lifetimes, which would smooth peaks and dips, are left out.", "A reflectance is a flat surface's at normal incidence, and the colour is that of its mirror reflection in daylight. They and ε are means over polarisations. The film is free-standing and has that mean ε, and the sunlight is AM1.5G. The sphere is far smaller than the wavelength, and a value for a range is a mean over photon energy.", "r²SCAN puts the filled d bands of Ag too high, so any transitions from them begin too low, in a true metal by some tenths of an eV.", "The lowest plasmon is taken as the first energy at which ε₁ rises through zero with an ε₂ under 2, or under 5 if that zero is sharp. The strongest peak of energy loss can lie far higher. Over 8 eV ε₁ often grazes zero, so the plasmon can be many eV wide, and another zero could have counted. Its energy hasn't been tested against measurement."], "values": {"unscreened_plasma_energy_of_free_electrons_eV": 4.69, "least_unscreened_plasma_energy_over_polarisations_eV": 4.04, "polarisation_of_plasmon_and_onset": "across c", "lowest_plasmon_eV": 11.33, "interband_onset_eV": null, "reflectance_percent": {"450 nm": 35, "550 nm": 38, "633 nm": 50, "650 nm": 53}, "permittivity_at_633_nm": {"ε1": -3.5, "ε2": 6.4}, "interband_ε2": {"0.5 eV": 64, "0.75 eV": 52, "1 eV": 19, "1.25 eV": 9.5, "1.5 eV": 6.7, "2 eV": 6.0, "3 eV": 6.2, "5 eV": 5.6}, "plasmonic_quality_−ε1/ε2_at_633_nm": 0.56, "colour_CIELAB": {"L*": 70, "a*": 7, "b*": 6, "C*": 9}, "sunlight_absorbed_by_an_opaque_piece_percent": 39, "daylight_through_a_10_nm_film_percent": 52, "width_of_hyperbolic_range_eV": 0.0, "absorption_of_a_small_sphere_in_water_um2_per_um3": {"400 to 700 nm": 33, "700 to 1350 nm": 7.9}, "mean_interband_ε2_from_800_to_2500_nm": 28}, "structure": {"cell": {"a": 3.585, "c": 17.92}, "sites": [["Y", "2g", 0, 0, 0.1928], ["Y", "2g", 0, 0, 0.3975], ["Sc", "1a", 0, 0, 0], ["Ag", "1d", 0.5, 0.5, 0.5], ["Ag", "2h", 0.5, 0.5, 0.087], ["Ag", "2h", 0.5, 0.5, 0.2955]], "relaxed_in": "r²SCAN", "starting_structure": "a calculated one from the Alexandria database"}, "ground_state": {"method": "r²SCAN", "program": "dft", "energy_above_hull_meV_per_atom": 6, "magnetic_order": "none"}, "notes_on_the_results": {"notes": ["The free electrons' plasma energy is 4.69 eV (5.0 across c and 4.0 along c). The plasmon is given for light polarised across c, where the crystal conducts best. That polarisation's ε₁ first rises through zero at 2.40 eV, but with an ε₂ of 6.9 that is too damped to count as a plasmon. The lowest zero that is sharp, or has little loss, is the plasmon at 11.33 eV.", "Up to 8 eV, the mean ε₂ of the transitions between bands has a local peak of 8.3 at 5.9 eV. For light polarised across c, the ε₂ of the transitions between bands is already over 1 at 0.3 eV, the lowest energy that is looked at, so no onset is given. A clear window, in which it stays under 1 just above the plasmon, is looked for only where the plasmon lies under 5 eV.", "The absorption of a small sphere of it in water has no strong, clear peak between 0.5 and 5 eV. The sphere's plasmon needs ε₁ near −3.5 and a small ε₂.", "From 2.41 eV to 2.53 eV, ε₁ is negative for one polarisation and positive for another. But to count as hyperbolic it has to be larger in size than ε₂ in both, and no such range is 0.05 eV wide. Within that stretch it comes nearest at 2.48 eV, where ε is 0.07 + 7.2i across c and −0.63 + 7.2i along c."]}, "run_times": {"this_property": ["r²SCAN single point with independent-particle optics (10 atoms, 288 k-points, 169 bands, k·p interpolation between the k-points): 2.0 min on 4 vCPUs (AMD EPYC)."]}}